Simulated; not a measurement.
{"formula": "Zr2Ti4N3S3", "space_group": "C2/c", "property": "orbital make-up of the electronic states", "method": {"name": "r²SCAN, with Löwdin's projections of the states", "program": "our DFT code", "known_error": "In our tests on 61 crystals, our DFT code and VASP agreed within 0.05 eV on a centre and 1 point on a share nine times in ten, but another choice of orbitals often changes a share by 10 to 60% of itself, and typically moves a centre by 0.1 eV, or by 0.3 for an early metal's d and 0.7 for a metal's p."}, "notes": ["Our DFT code projects the states on free atoms' orbitals, made orthogonal by Löwdin's method, and our own script averages over energy, so counts and shares are approximate.", "A shell's centre is the mean energy of the middle 80% of its filled states, over all its element's atoms, and its marks are the means around their 10% and 90% points. Its count includes its share of the bonds, so a formally empty shell has one too.", "What a shell has below the lowest energy that is counted, as in the 2s bands of N, O and F, is left out, so its count can be short.", "Energies are from the Fermi level, and states are counted down to −12 eV. A shell may have gaps between its marks, so its centre is a mean and needn't be a level. Weight in a distant band can pull a mark far out, and the centre too.", "Densities of states are of both spins, and are converged to about 5%, except beside narrow peaks and in dips. Those at the Fermi level are averaged over about 0.1 eV, so beside a steep edge they take in its tail.", "The rest of the states lies in shells that aren't named, such as most elements' outer s, or in no orbital, as between the atoms. Most metals' empty p shells aren't projected on, so their neighbours' counts and shares take in part of that weight."], "structure": {"cell": {"a": 9.83, "b": 5.674, "c": 11.795, "beta": 106.07}, "sites": [["Zr", "8f", 0.0503, 0.0835, 0.8991], ["Ti", "8f", 0.1142, 0.419, 0.0921], ["Ti", "8f", 0.2183, 0.4154, 0.4079], ["N", "4c", 0.25, 0.25, 0], ["N", "8f", 0.0859, 0.2582, 0.5], ["S", "4e", 0, 0.5653, 0.25], ["S", "8f", 0.1759, 0.0929, 0.2501]], "relaxed_in": "r²SCAN", "starting_structure": "a calculated one from the Open Quantum Materials Database"}, "values": {"filled_shells": {"Zr 4d": {"electrons_per_atom": 2.7, "centre_eV": -3.87, "lower_mark_eV": -7.0, "upper_mark_eV": -0.6}, "Ti 3d": {"electrons_per_atom": 2.7, "centre_eV": -2.99, "lower_mark_eV": -6.3, "upper_mark_eV": -0.3}, "N 2p": {"electrons_per_atom": 4.1, "centre_eV": -5.6, "lower_mark_eV": -7.0, "upper_mark_eV": -4.6}, "S 3p": {"electrons_per_atom": 4.6, "centre_eV": -5.36, "lower_mark_eV": -7.3, "upper_mark_eV": -3.3}}, "states_at_the_fermi_level_per_eV_per_atom": 0.44, "mean_states_per_eV_per_atom_in_ranges_from_the_fermi_level": {"−1.5 to 0 eV": 0.33, "−0.3 to 0 eV": 0.45, "0 to 0.3 eV": 0.41, "0 to 1.5 eV": 0.75}, "shares_at_the_fermi_level_percent": {"Ti 3d": 69, "Zr 4d": 18, "S 3p": 5, "N 2p": 3, "the rest": 4}, "states_at_the_fermi_level_per_eV_per_atom_of_its_element": {"Zr 4d": 0.47, "Ti 3d": 0.91, "N 2p": 0.059, "S 3p": 0.093}}, "ground_state": {"method": "r²SCAN", "program": "our DFT code", "energy_above_hull_meV_per_atom": 113, "magnetic_order": "none"}, "notes_on_the_results": {"notes": ["Within 1.5 eV of the Fermi level the density of states, per eV and atom and averaged over about 0.1 eV, is highest (1.16) at +1.25 eV. Within 1.5 eV of the Fermi level it is lowest (0.18) at −0.85 eV."]}, "run_times": {"this_property": ["Our DFT code, r²SCAN single point with density of states (24 atoms, 192 k-points, 1,176-point k-mesh for the density of states): 83 s on 16 vCPUs (AMD EPYC)."]}}